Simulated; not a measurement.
{"formula": "BaSb3", "space_group": "C2/m", "property": "phonon spectrum", "method": {"name": "harmonic phonons by finite displacements in r²SCAN+rVV10", "program": "The DFT code for the forces and phonopy 4.13 for the interpolation, with our own scripts for the force constants and sums", "known_error": "In our tests on crystals that r²SCAN makes metals without moments, the entropy at 298 K was typically 2% from the measured one and at worst 13% too low (13 crystals), the highest optical frequency at Γ, without any longitudinal shift, typically 4% and at worst 14% (14), and the zone's boundary wasn't tested."}, "notes": ["The force constants are from frozen waves at 6 distinct wavevectors, on a superlattice that is at least 13 Å across.", "The electrons are smeared by 0.15 eV, which weakens any anomaly that comes from the Fermi surface.", "The sums over the modes are given whether or not the crystal survives to each temperature, and leave out anharmonicity, thermal expansion and the electrons' part.", "The k-points can move a metal's low modes far: in our tests a denser mesh raised one by half in one metal, and made a large imaginary one real in another.", "An instability that the Fermi surface causes between the calculated wavevectors could be missed, as could a weak one to a uniform strain.", "The Debye temperature is that of a Debye spectrum with the same mean frequency, and can lie far from the usual one, which rests on the sound waves.", "The dispersion's lines are in the reciprocal axes of the conventional cell, and run from Γ up to the wave that doubles the primitive cell. A point with * is interpolated, which is least sure for the lowest branches, and can make a real mode imaginary.", "Wavevectors q are in the reciprocal axes of the conventional cell.", "The values leave out spin–orbit coupling."], "structure": {"cell": {"a": 10.831, "b": 8.559, "c": 6.502, "beta": 112.53}, "sites": [["Ba", "4i", 0.1636, 0, 0.323], ["Sb", "4i", 0.4877, 0, 0.7733], ["Sb", "8j", 0.1381, 0.2216, 0.7984]], "relaxed_in": "r²SCAN+rVV10", "starting_structure": "a calculated one from the Materials Project"}, "values": {"has_imaginary_modes": false, "highest_frequency_cm-1": 170, "optical_frequencies_at_gamma_cm-1": [34, 44, 51, 58, 66, 68, 74, 77, 84, 89, 106, 107, 114, 118, 138, 147, 156, 159, 160, 167, 168], "frequencies_at_zone_boundary_cm-1": {"q = (0, 0, 1/2)": [28, 37, 39, 41, 43, 57, 58, 60, 63, 66, 82, 82, 97, 98, 112, 112, 119, 139, 148, 157, 159, 159, 166, 169], "q = (1/2, 1/2, 0)": [34, 34, 39, 51, 52, 56, 59, 70, 74, 76, 80, 88, 91, 96, 100, 110, 114, 144, 146, 156, 159, 160, 166, 166], "q = (1, 0, 0)": [34, 44, 45, 51, 54, 60, 61, 67, 72, 84, 85, 87, 89, 96, 96, 96, 106, 146, 147, 156, 157, 160, 161, 168], "q = (1/2, 1/2, 1/2)": [35, 44, 46, 47, 52, 56, 66, 67, 74, 80, 81, 90, 93, 94, 98, 108, 115, 143, 148, 156, 157, 164, 167, 168], "q = (1, 0, 1/2)": [40, 41, 49, 49, 58, 61, 61, 70, 75, 76, 83, 87, 93, 95, 95, 102, 103, 145, 148, 158, 159, 160, 168, 168]}, "dispersion_cm-1": {"(ζ, 0, 0)": {"ζ = 0": [0, 0, 0, 34, 44, 51, 58, 66, 68, 74, 77, 84, 89, 106, 107, 114, 118, 138, 147, 157, 159, 159, 167, 168], "ζ = 1/4*": [14, 16, 28, 37, 47, 52, 57, 64, 66, 72, 80, 82, 93, 104, 107, 111, 117, 139, 147, 157, 159, 160, 166, 166], "ζ = 1/2*": [28, 28, 43, 46, 52, 57, 60, 62, 66, 70, 78, 86, 96, 99, 104, 107, 114, 142, 149, 157, 159, 160, 162, 166], "ζ = 3/4*": [33, 40, 44, 51, 55, 58, 64, 65, 68, 78, 80, 89, 93, 93, 99, 103, 109, 144, 148, 157, 158, 160, 161, 167], "ζ = 1": [34, 44, 45, 51, 54, 60, 61, 67, 72, 84, 85, 87, 89, 96, 96, 96, 106, 146, 147, 156, 157, 160, 161, 168]}, "(0, ζ, 0)": {"ζ = 0": [0, 0, 0, 34, 44, 51, 58, 66, 68, 74, 77, 84, 89, 106, 107, 114, 118, 138, 147, 157, 159, 159, 167, 168], "ζ = 1/4*": [11, 20, 29, 40, 44, 55, 62, 64, 70, 75, 79, 84, 88, 105, 107, 113, 116, 140, 146, 156, 159, 160, 167, 168], "ζ = 1/2*": [25, 38, 43, 46, 55, 58, 62, 66, 74, 74, 75, 88, 89, 100, 106, 109, 110, 144, 146, 155, 158, 160, 166, 168], "ζ = 3/4*": [35, 43, 45, 53, 56, 60, 61, 68, 70, 76, 83, 89, 90, 95, 100, 104, 106, 146, 147, 156, 158, 160, 163, 168], "ζ = 1": [34, 44, 45, 51, 54, 60, 61, 67, 72, 84, 85, 87, 89, 96, 96, 96, 106, 146, 147, 156, 157, 160, 161, 168]}, "(0, 0, ζ)": {"ζ = 0": [0, 0, 0, 34, 44, 51, 58, 66, 68, 74, 77, 84, 89, 106, 107, 114, 118, 138, 147, 157, 159, 159, 167, 168], "ζ = 1/8*": [10, 14, 22, 33, 44, 50, 58, 65, 65, 75, 76, 85, 91, 104, 109, 113, 119, 138, 147, 157, 160, 160, 167, 167], "ζ = 1/4*": [20, 26, 32, 41, 43, 48, 59, 61, 64, 71, 77, 85, 95, 101, 111, 112, 119, 138, 148, 157, 160, 163, 163, 168], "ζ = 3/8*": [27, 32, 36, 42, 44, 56, 58, 59, 63, 66, 80, 84, 97, 98, 112, 112, 120, 139, 148, 158, 159, 160, 165, 169], "ζ = 1/2": [28, 37, 39, 41, 43, 57, 58, 60, 63, 66, 82, 82, 97, 98, 112, 112, 119, 139, 148, 157, 159, 159, 166, 169]}}, "density_of_states": {"bin_width_cm-1": 10, "percent_of_modes": [0, 0, 2, 6, 9, 9, 10, 8, 6, 8, 8, 4, 0, 1, 8, 9, 12]}, "mean_frequency_cm-1": 97, "mean_frequency_by_element_cm-1": {"Ba": 80, "Sb": 102}, "debye_temperature_of_the_mean_frequency_K": 185, "widest_gap_cm-1": 18, "branch_groups": [{"branches": 17, "range_cm-1": [0, 120], "kinetic_energy_percent": {"Sb": 65, "Ba": 35}}, {"branches": 2, "range_cm-1": [138, 149], "kinetic_energy_percent": {"Sb": 98}}, {"branches": 5, "range_cm-1": [155, 170], "kinetic_energy_percent": {"Sb": 99}}], "zero_point_energy_meV_per_atom": 18.0, "vibrational_free_energy_meV_per_atom": {"50 K": 16, "100 K": 8, "200 K": -24, "298 K": -67, "600 K": -245, "1000 K": -541}, "vibrational_entropy_J_per_K_mol_atoms": {"50 K": 9.6, "100 K": 22.0, "200 K": 37.6, "298 K": 47.3, "600 K": 64.5, "1000 K": 77.2}, "isochoric_heat_capacity_J_per_K_mol_atoms": {"50 K": 14.1, "100 K": 20.9, "200 K": 23.8, "298 K": 24.4, "600 K": 24.8, "1000 K": 24.9}, "isochoric_specific_heat_at_298_K_J_per_g_K": 0.194, "mean_on_site_force_constant_N_per_m": {"Ba": 57, "Sb": 91}, "rms_displacement_along_one_axis_at_298_K_Å": {"Ba": 0.117, "Sb": 0.12}, "rms_displacement_along_one_axis_at_0_K_Å": {"Ba": 0.042, "Sb": 0.043}, "rms_displacement_by_axis_at_298_K_Å": {"Ba": {"a": 0.107, "b": 0.126, "c": 0.118}, "Sb": {"a": 0.124, "b": 0.118, "c": 0.12}}}, "ground_state": {"method": "r²SCAN+rVV10", "program": "dft", "energy_above_hull_meV_per_atom": 0, "magnetic_order": "none"}, "notes_on_the_results": {"notes": ["The zone's boundary is listed only where a wave doubles the cell. The softest mode there has 92% of its kinetic energy on Sb. Sb moves furthest."]}, "run_times": {"this_property": ["r²SCAN+rVV10 single point, 60 runs: from 9 s (8 atoms, 384 k-points) to 2.7 min (16 atoms, 192 k-points) on 16 vCPUs, summing to 54 min.", "phonopy, phonon spectrum and thermal properties from given force constants (8 atoms): 2 s on 4 vCPUs (AMD EPYC).", "phonopy, phonon density of states from given force constants (8 atoms): 1 s on 4 vCPUs (AMD EPYC).", "phonopy, phonon dispersion from given force constants (8 atoms): 1 s on 4 vCPUs (AMD EPYC).", "Together these used 14 vCPU-hours."]}}